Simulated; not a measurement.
{"formula": "MgCd2ZnO4", "space_group": "Imma", "property": "point defect", "of": {"defect": "O vacancy", "site": ["O", "8i", 0.2314, 0.25, 0.4894]}, "method": {"name": "HSE06 supercell at one k-point, with the atoms held where r²SCAN left them after a search in PBEsol, and corrected for its size", "program": "VASP 6.6.1, with our DFT code for the band gap and the permittivities, and pydefect 0.10.1 for the correction", "known_error": "Seven anion vacancies' levels were 0.5 eV from measured ones on average."}, "notes": ["The remaining notes are on the crystal's structure and ground state.", "The gap of an oxide of Zn, Cd, In or tetravalent Sn in r²SCAN is often half the real one."], "caution": "Some of these results are doubtful; see the notes after them.", "structure": {"cell": {"a": 6.327, "b": 6.345, "c": 8.975}, "sites": [["Mg", "4c", 0.25, 0.25, 0.25], ["Cd", "4a", 0, 0, 0], ["Cd", "4d", 0.25, 0.25, 0.75], ["Zn", "4b", 0, 0, 0.5], ["O", "8h", 0, 0.0206, 0.2577], ["O", "8i", 0.2314, 0.25, 0.4894]], "relaxed_in": "r²SCAN", "starting_structure": "a calculated one from the Alexandria database"}, "values": {"host_band_gap_eV": 1.92, "stable_charges": [2, 1, 0], "further_charges_may_be_stable": true, "transition_levels": [{"charges": "+2/+1", "above_valence_band_eV": 1.67, "below_conduction_band_eV": 0.25}, {"charges": "+1/0", "above_valence_band_eV": 1.75, "below_conduction_band_eV": 0.17}]}, "ground_state": {"method": "r²SCAN", "program": "our DFT code", "energy_above_hull_meV_per_atom": 77, "magnetic_order": "none"}, "notes_on_the_results": {"notes": ["Charges from +2 to 0 were calculated, in a supercell of 96 atoms whose images lie 11.0 Å apart. There, at one mean-value k-point, away from Γ, VASP relaxed seven defect structures with PBEsol, and then, with r²SCAN, the best at each charge that the defect held. A relaxation stops, often at its first step in the second functional, once it is predicted to gain under 4 meV more in the first or 8 meV in the second, and that gain is counted. One that runs out of steps may have up to 50 meV left. The size correction (after Kumagai and Oba) uses a static permittivity of 17.7 to 18.5 by axis. Of two sites it is on the one that is lowest at a charge of +2, by 0.29 eV in PBEsol. Its other charges were started only there, and on another site its levels may differ.", "VASP then ran HSE06 on three of the defect's structures and on the perfect cell, with the atoms held. Those are the states that were stable in r²SCAN or might become so, and the hybrid hasn't tested any other charge. The valence-band top is the perfect cell's highest level, moved by r²SCAN's step from its k-point to the true top, and the gap of 1.9 eV is HSE06's by our DFT code.", "As the Fermi level rises through the gap, the defect's charge goes from +2 to +1, then 0. (+2/+1) lies 1.67 eV above the valence-band top and 0.25 eV below the conduction-band bottom. (+1/0) lies 1.75 eV above the valence-band top and 0.17 eV below the conduction-band bottom. No negative state was found to be stable in the gap.", "Counting from the valence-band top, the study from r²SCAN's energies, in the same gap, has (+2/+1) at 1.73 eV; (+1/0) at 1.84 eV.", "At a charge of +2, its nearest Mg (at first 2.15 Å away) moves about 0.2 Å outwards, its 2 nearest Zn (at first 2.16 Å away) move about 0.15 Å outwards, and its 3 nearest Cd (at first 2.33 Å away) move about 0.05 Å outwards. At a charge of +1, with one unpaired electron and 59% of the atoms' spin on five O and three Cd, its nearest Mg (at first 2.15 Å away) moves about 0.2 Å outwards, its 2 nearest Zn (at first 2.16 Å away) move about 0.15 Å outwards, and its 3 nearest Cd (at first 2.33 Å away) move about 0.05 Å inwards. At a charge of 0, its nearest Mg (at first 2.15 Å away) moves about 0.15 Å outwards, its 2 nearest Zn (at first 2.16 Å away) move about 0.1 Å outwards, and its 3 nearest Cd (at first 2.33 Å away) move about 0.2 Å inwards.", "No run was made at a negative charge, since the search stops where PBEsol shows no level of the defect's own for more electrons, so such a state isn't ruled out.", "The charge +1 is stable by only 0.04 eV, which is within this method's error, so it may not be stable at all."]}, "run_times": {"this_property": ["Our DFT code, r²SCAN single point (16 atoms, 4×4×4 k-mesh): 14 s on 4 vCPUs (Intel Xeon Platinum 8488C).", "Our DFT code, HSE06 single point with band energies, 2 runs (16 atoms, 75 k-points): 45 s (bands at 3 k-points) and 59 s (bands at 1 k-point) on 16 vCPUs (AMD EPYC).", "Our DFT code, r²SCAN single point with band energies (16 atoms, 5×5×5 k-mesh, bands at 4 k-points): 6 s on 16 vCPUs (AMD EPYC).", "Our DFT code, r²SCAN DFPT Γ-point phonons, permittivity and Born charges with their ground state (16 atoms, 5×5×5 k-mesh, 7×7×7 k-mesh for the density and further k-points of its own for the field's response): 96 s on 16 vCPUs (AMD EPYC).", "pydefect, finite-size charge corrections, 9 runs: 2 to 3 s each on 4 vCPUs, summing to 19 s.", "Its runs, timed or not, include those on the perfect crystal, and the semilocal search for the defect's structures."]}}